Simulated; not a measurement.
{"formula": "K2Cr(CO3)(PO4)", "space_group": "P2_1/m", "property": "magnetocrystalline anisotropy and orbital moments", "method": {"name": "r²SCAN with spin–orbit coupling, in the projected form, by second variation", "program": "dft", "known_error": "On insulators with first-row d³ or high-spin d⁵ ions in our tests, it missed the measured anisotropy by up to 0.35 meV per magnetic atom. On eight of those in the DFT code, second variation missed by up to 0.13 meV, which was half of that crystal's measured value, and gave the wrong sign for one with a tiny anisotropy. r²SCAN has no unique form for spins that can tilt. On 60 random magnets with small cells, in the DFT code but with older PAW data and coarser k-meshes, the spin–orbit part in its multicollinear form, which we trust less, differed from the projected form's by a median of 21%, and had the other sign for 6. In the projected form, second variation came within 10% of self-consistent runs for 56 of the 58 of those that had both."}, "notes": ["These values belong to the calculated collinear order, which may well not be the real one, and another order would have others.", "Spin–orbit coupling is added to the collinear state by second variation. In r²SCAN the spin moments within atomic spheres are Cr ±2.44 μB. This calculation leaves out the U, so its moments and gap differ from the ground state's. Without spin–orbit coupling, and on a rough k-mesh, the gap is about 2.9 eV.", "The anisotropy is for 0 K, and includes the dipolar energy. We haven't tested the orbital moments against measurements.", "The remaining notes are on the crystal's structure and ground state.", "In our tests on oxides, the gap in r²SCAN with a U missed measured ones by 0.5 eV on average, and was about as often too wide as too narrow.", "r²SCAN+U can choose the wrong magnetic order, or give one to a crystal that really has none."], "caution": "Some of these results are doubtful; see the notes after them.", "values": {"anisotropy_constant_MJ_per_m3": 0.035, "anisotropy_energy_meV_per_magnetic_atom": 0.038, "easy_axis": "[1 0 0.07]", "hard_axis": "[−0.19 0 1]", "direction_is_clear_of_the_known_error": false, "orbital_moments_μB": {"spins along [1 0 0.07]": {"Cr": -0.027}, "spins along b": {"Cr": -0.024}}}, "structure": {"cell": {"a": 5.49, "b": 6.593, "c": 9.627, "beta": 91.24}, "sites": [["K", "4f", 0.2506, 0.0275, 0.2572], ["Cr", "2e", 0.2226, 0.25, 0.8576], ["C", "2e", 0.2635, 0.25, 0.6076], ["P", "2e", 0.7241, 0.25, 0.0667], ["O", "2e", 0.0552, 0.25, 0.6708], ["O", "2e", 0.288, 0.25, 0.4808], ["O", "2e", 0.4461, 0.25, 0.6984], ["O", "2e", 0.451, 0.25, 0.0213], ["O", "2e", 0.8886, 0.25, 0.9392], ["O", "4f", 0.2247, 0.5596, 0.8439]], "relaxed_in": "r²SCAN+U (U = 1 eV on Cr)", "starting_structure": "a calculated one from the Materials Project"}, "ground_state": {"method": "r²SCAN+U", "program": "dft", "energy_above_hull_meV_per_atom": 22, "magnetic_order": "antiferromagnetic"}, "notes_on_the_results": {"notes": ["In the calculated order, spins are opposed in all of the Cr–Cr pairs at 4.97 Å and in all at 5.23 Å. The real crystal's pattern can be another.", "The easiest direction comes out as [1 0 0.07]. Spins along b cost 0.0385 meV per magnetic atom more, and along [−0.19 0 1], the hardest, 0.0437. The barrier between the first two is K = 0.0354 MJ/m³. K is less than semilocal functionals usually miss by in an insulator, so which direction is easier isn't settled.", "In meV per magnetic atom, the energy along b less that along [1 0 0.07] is made of +0.0305 from spin–orbit coupling in second variation and +0.0080 from the dipolar fields between the atoms (without a sample's shape). Half the change in each element's spin–orbit energy is K +0.0000, Cr +0.0322, C +0.0001, P +0.0000, O −0.0013. That splits what two elements cause together equally between them, and would add up to the first part if second order were exact.", "Orbital moments are means over a site's atoms, projected on orthogonalised (Löwdin) atomic orbitals, in second variation, and positive where parallel to the atom's spin.", "The dipolar part is summed over the spin density of the run without spin–orbit coupling. It leaves out each atom's field on itself, taking an atom to be all the points that lie nearest to it. With touching spheres as the atoms, it would be +0.0082 meV per magnetic atom, in place of +0.0080.", "In its projected form, r²SCAN sees the spin density only along the direction that is being tested, so a tilt of the spins away from that direction has no exchange field.", "The finest k-mesh has 240 points, with a smearing of 0.05 eV. The directions are compared by their free energies at that smearing. The PAW data and the cutoff, of 594 eV, are the defaults of the DFT code."]}, "run_times": {"this_property": ["r²SCAN single point (24 atoms, 30 k-points, spin-polarised): 87 s on 4 vCPUs (Intel Xeon).", "NumPy and SciPy, dipolar sum over the spin density: 44 s on 4 vCPUs (Intel Xeon).", "r²SCAN single point with force-theorem magnetic anisotropy, continued from the converged state, 2 runs (24 atoms, 30 k-points, spin-polarised): 3.4 min and 11 min (240-point k-mesh for the non-self-consistent bands) on 4 vCPUs (Intel Xeon).", "Together these used 67 vCPU-minutes."]}}